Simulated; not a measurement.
{"formula": "RuO2", "space_group": "Pbcn", "property": "relaxed structure and formation energy", "method": {"name": "r²SCAN", "program": "dft", "known_error": "On oxides and halides in our tests, it missed measured formation enthalpies by 0.07 eV per atom and volumes by 1% on average. Its competing phases and elements may have used any of our builds. Put on one zero, their energies agreed within 0.13 meV per atom in nine of ten, but about one magnetic run in fifty ended in another state."}, "notes": ["A learned potential took the relaxation's first steps, and DFT finished it. No distortion of lower symmetry was looked for, except any that an order of spins or orbitals brings, so the crystal may be unstable against one.", "The hull is built from a list of measured and predicted phases of these elements, in the same method. Most of those were relaxed by a learned potential and then loosely by DFT, which in a few left the potential's cell as it was.", "In our tests the cohesive energies of 22 transition metals missed by 0.4 eV per atom on average, and a compound carries its elements' errors in proportion.", "The formation energy is relative to hcp Ru and O₂ molecules.", "Without a U, r²SCAN can turn an insulating oxide or halide with moments into a metal.", "The calculation leaves out spin–orbit coupling, which is strong on Ru, and can change or remove the moments, and with them the order and any gap.", "r²SCAN can give a metal moments that are too large, or that the real one lacks, and can choose the wrong order."], "caution": "Some of these results are doubtful; see the notes after them.", "structure": {"cell": {"a": 4.349, "b": 5.575, "c": 5.119}, "sites": [["Ru", "4c", 0, 0.1442, 0.25], ["O", "8d", 0.2375, 0.1155, 0.5819]], "relaxed_in": "r²SCAN", "before_relaxation": {"source": "a calculated one from the Open Quantum Materials Database", "space_group": "Pbcn", "cell": {"a": 4.437, "b": 5.577, "c": 5.039}, "sites": [["Ru", "4c", 0, 0.1406, 0.25], ["O", "8d", 0.2422, 0.1189, 0.5816]]}}, "values": {"formation_energy_eV_per_atom": -1.144, "energy_above_hull_meV_per_atom": 49, "cohesive_energy_eV_per_atom": 5.14, "band_gap_eV": 0.0, "states_at_fermi_level_per_eV_per_atom": 0.21, "unenhanced_sommerfeld_coefficient_mJ_per_K2_per_mol_of_atoms": 0.49, "density_g_per_cm3": 7.12, "volume_Å3_per_atom": 10.34, "magnetic_order": "antiferromagnetic", "kind_of_order_is_decided_in_this_method": true, "net_moment_μB_per_formula_unit": 0.0, "dimensions_of_bonding": 3, "is_polar": false, "nearest_neighbours_Å": {"Ru–O": 1.96}, "neighbours": {"Ru": "6 O (2 at 1.96, 2 at 1.98 and 2 at 1.99 Å) [RuO₆ octahedron, angles 81 to 97°]", "O": "3 Ru (1 at 1.96, 1 at 1.98 and 1 at 1.99 Å)"}, "shortest_distances_of_other_pairs_Å": {"Ru–Ru": 3.02}, "lowest_mixture_of_other_formulas": [{"formula": "Ru2O5", "space_group": "C2/c", "share_of_atoms": 0.583, "formation_energy_eV_per_atom": -1.031, "structure_is_from": "Alexandria"}, {"formula": "Ru2O3", "space_group": "R-3c", "share_of_atoms": 0.417, "formation_energy_eV_per_atom": -0.922, "structure_is_by_analogy": true}], "energy_above_that_mixture_meV_per_atom": -159}, "measured": ["Measured on RuO2 (P42/mnm): Sommerfeld coefficient 1.71 mJ/(K² mol of atoms) (from 1.1 to 10 K, from the heat capacity, on a single crystal).", "Measured on RuO2 (rutile, P42/mnm): band gap 0 eV (metallic, no gap).", "Measured on RuO2 (P42/mnm): band gap 0 eV (a metal, no gap).", "Measured on RuO2 (phase not stated): band gap 0 eV (metallic, no gap).", "Measured on RuO2 (P42/mnm): cohesive energy 5.02 eV per atom (heats of formation).", "Measured on RuO2 (tetragonal, P42/mnm): density 7.05 g/cm³ (298 K).", "Measured on RuO2 (tetragonal, P42/mnm): density 6970 kg/m³, or 6.97 g/cm³ (298 K).", "Measured on RuO2 (P42/mnm): formation enthalpy -305.1 kJ/mol, or -1.054 eV/atom (298 K, Kubaschewski thermochemical tables).", "Measured on RuO2 (P42/mnm): formation enthalpy -305 kJ/mol.", "Measured on RuO2 (tetragonal, P42/mnm): formation enthalpy -305 kJ/mol, or -1.054 eV/atom (298 K).", "Measured on RuO2 (P42/mnm): volume 10.45 Å³/atom (diffraction).", "Measured on RuO2 (P42/mnm): volume 10.46 Å³/atom (diffraction)."], "notes_on_the_results": {"notes": ["The states at the Fermi level are averaged over about 0.1 eV. Its bands overlap so little that this average may be what gives it most of them, so they and the Sommerfeld coefficient are only rough.", "Through its 6 O, Ru shares edges with 2 Ru, and corners with 8 Ru (Ru–O–Ru 128°).", "The crystal lies 49 meV per atom above another structure of this formula, a measured one (COD 9007541) in space group P4_2/mnm. That structure has a formation energy of −1.193 eV per atom and 10.5 Å³ per atom, and is listed with 6 atoms in its primitive cell. On its own mesh of k-points, that structure's gap is zero in r²SCAN (a full calculation may find another magnetic order, and a gap that differs by about 1 eV).", "It has no gap, as the valence and conduction bands overlap, by at least 0.11 eV."]}, "run_times": {"relaxation_and_ground_state": ["The learned potential PET-MAD, first guess at the structure, which DFT may not use (12 atoms): 12 s on 4 vCPUs (Intel Xeon).", "r²SCAN single point, 10 runs (12 atoms): from 8 s (250 k-points, light settings) to 30 s (240 k-points, spin-polarised, light settings) on 4 vCPUs (AMD EPYC), summing to 2.5 min.", "r²SCAN single point, 11 runs (spin-polarised): from 7 s (12 atoms, 240 k-points, light settings) to 20 s (24 atoms, 5×5×5 k-mesh, light settings) on 16 vCPUs (AMD EPYC), summing to 2.5 min.", "r²SCAN relaxation, 6 runs (12 atoms, spin-polarised): from 10 s (300 k-points, 6 steps) to 21 s (300 k-points, 9 steps) on 16 vCPUs (AMD EPYC), summing to 98 s.", "r²SCAN single point (12 atoms, 240 k-points, spin-polarised, light settings): 91 s on 16 vCPUs (AMD EPYC).", "r²SCAN single point with band energies, 4 runs (12 atoms, 672 k-points, spin-polarised): from 11 s (bands at 15 k-points) to 58 s (bands at 977 k-points) on 16 vCPUs (AMD EPYC), summing to 2.0 min.", "Together these used 2.2 vCPU-hours."]}}